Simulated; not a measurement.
{"formula": "Tl2Pb(SeO4)2", "space_group": "R-3m", "property": "lattice thermal conductivity", "of": {"temperature_K": 300}, "method": {"name": "harmonic phonons by finite displacements in r²SCAN+rVV10", "program": "Our DFT code for the forces and phonopy 4.13 for the interpolation, with our own scripts for the force constants and sums", "known_error": "In our tests of r²SCAN, 11 of 136 crystals with a measured structure had an imaginary mode, and in 7 crystals whose lowest mode was at 20i to 73i cm⁻¹, VASP's lay within 9 cm⁻¹ of it."}, "notes": ["Wavevectors q are in the reciprocal axes of the conventional cell.", "The vibrations are calculated without spin–orbit coupling, which can shift them with such heavy atoms.", "The remaining notes are on the crystal's structure and ground state.", "The gap in r²SCAN+rVV10 is typically 20 to 30% too narrow, by our tests.", "With spin–orbit coupling a gap in r²SCAN+rVV10 is usually too narrow, so it needn't be nearer the real one than the gap without."], "caution": "Some of these results are doubtful; see the notes after them.", "values": {"conductivity_W_per_m_K": null}, "structure": {"cell": {"a": 5.724, "c": 21.971}, "sites": [["Tl", "6c", 0, 0, 0.2002], ["Pb", "3a", 0, 0, 0], ["Se", "6c", 0, 0, 0.3965], ["O", "6c", 0, 0, 0.3218], ["O", "18h", 0.157, 0.843, 0.5779]], "relaxed_in": "r²SCAN+rVV10", "starting_structure": "a calculated one from the Materials Cloud three-dimensional crystals database, as copied in the data set Massive Atomic Diversity"}, "ground_state": {"method": "r²SCAN+rVV10", "program": "our DFT code", "energy_above_hull_meV_per_atom": 0, "magnetic_order": "none"}, "notes_on_the_results": {"notes": ["No conductivity was calculated, since the Boltzmann equation needs every phonon to be real.", "There are imaginary modes at 4 of the 4 wavevectors that were calculated. The lowest calculated mode is 34i cm⁻¹ at q = (0, 0, 3/2). It has 57% of its kinetic energy on Pb and 42% on O, and moves the atoms mostly perpendicular to c. O moves furthest. So the crystal would distort at 0 K, unless zero-point motion prevents it. Heat can make such a structure stable, which harmonic phonons can't show."]}, "run_times": {"this_property": ["Our DFT code, r²SCAN+rVV10 single point, 13 runs (13 atoms, 4×4×4 k-mesh): 11 to 23 s each on 4 vCPUs (AMD EPYC), summing to 3.6 min.", "Our DFT code, r²SCAN+rVV10 single point, 32 runs (26 atoms, 32 k-points): 11 to 19 s each on 16 vCPUs (AMD EPYC), summing to 7.0 min.", "Our DFT code, r²SCAN DFPT permittivity and Born charges with their ground state (13 atoms, 50 k-points, further k-points of its own for the field's response): 11 s on 16 vCPUs (AMD EPYC).", "phonopy, phonon spectrum and thermal properties from given force constants (13 atoms): 11 s on 4 vCPUs (Intel Xeon).", "phonopy, phonon density of states from given force constants (13 atoms): 5 s on 4 vCPUs (Intel Xeon).", "Together these used 2.2 vCPU-hours."]}}